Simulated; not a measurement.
{"formula": "MgNb2O6", "space_group": "C2/m", "property": "band gap under pressure", "method": {"name": "r²SCAN, from cells of slightly less and more volume with the shape and atoms relaxed, at 0 K", "program": "dft", "known_error": "In our tests of r²SCAN on nine mostly stiff crystals without moments, the gap's dE/d ln V was on average 1.0 eV from the measured one and its dE/dP 7 meV per GPa, though a soft crystal's error per GPa can be many times that."}, "notes": ["The remaining notes are on the crystal's structure and ground state.", "In a wide-gap oxide of Ti, V, Nb, Ta, Mo or W, the gap in r²SCAN is typically 0 to 15% below the measured edge of absorption, by our tests."], "caution": "Some of these results are doubtful; see the notes after them.", "values": {"gap_slope_with_pressure_meV_per_GPa": -1.1, "gap_slope_with_log_volume_eV": 0.13, "least_direct_gap_slope_with_log_volume_eV": -0.14, "hydrostatic_bulk_modulus_GPa": 113}, "structure": {"cell": {"a": 9.84, "b": 3.745, "c": 6.686, "beta": 115.1}, "sites": [["Mg", "2a", 0, 0, 0], ["Nb", "4i", 0.1821, 0, 0.6464], ["O", "4i", 0.0164, 0, 0.7088], ["O", "4i", 0.3037, 0, 0.4318], ["O", "4i", 0.348, 0, 0.9039]], "relaxed_in": "r²SCAN", "starting_structure": "a calculated one from the Alexandria database"}, "ground_state": {"method": "r²SCAN", "program": "dft", "energy_above_hull_meV_per_atom": 73, "band_gap_eV": 4.39, "magnetic_order": "none"}, "notes_on_the_results": {"notes": ["With 2% less and more volume (steps of 0.02 in ln V), and the shape and atoms relaxed, the pressure changes by +2.36 and −2.16 GPa, which is a bulk modulus of 113 GPa. Each 1% of volume changes a by 0.28%, b by 0.22% and c by 0.46%, and the angles too.", "The r²SCAN gap changes by −4 meV when squeezed and by +2 meV when stretched, so dE/d ln V is 0.13 eV and dE/dP is −1.1 meV per GPa.", "The least direct gap changes by +2 meV when squeezed and by −3 meV when stretched, so its dE/d ln V is −0.14 eV and its dE/dP is 1.2 meV per GPa.", "A slope of under 1 eV in the volume is within the method's error, so even its sign is unsure.", "The remaining notes are on the crystal's structure and ground state.", "The crystal lies 73 meV per atom above another structure of this formula, a measured one (COD 9012222) in space group Pbcn."]}, "run_times": {"this_property": ["r²SCAN relaxation in a fixed cell, 9 runs (9 atoms, 360 k-points): from 7 s (2 steps) to 15 s (6 steps) on 16 vCPUs (AMD EPYC), summing to 93 s.", "r²SCAN single point with band energies, 3 runs (9 atoms, 100 k-points, bands at 82 k-points): 9 to 10 s each on 4 vCPUs (AMD EPYC), summing to 28 s.", "Together these used 27 vCPU-minutes."]}}